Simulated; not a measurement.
{"material": "amorphous Ge₄₄Te₅₀Se₆", "nominal_atomic_percent": {"Ge": 44.0, "Se": 6.0, "Te": 50.0}, "how_its_cells_were_made": "A learned potential (a NEP) cooled 6 melts of about 100 atoms (starting temperature 1200 K) at 0.7 to 6.3 K/ps, under 0.3 GPa, and another, PET-MAD, annealed them. VASP, in r²SCAN+rVV10 without spin, then relaxed each glass's atoms and volume at 0 K. The melts were cooled under a load, which was chosen to bring six trial glasses near their measured densities. So fast a quench leaves more disorder than a real glass has, and the composition may really crystallise or unmix.", "cells": 6, "density": {"method": "The volume that VASP's r²SCAN+rVV10 gave after the learned potential's quench.", "known_error": "It was about 4% under the measured density in 32 chalcogenide glasses and films.", "g_per_cm3": 5.46}, "thermal_conductivity": {"method": "Calculated by the harmonic theory of Allen and Feldman, in r²SCAN+rVV10 without spin, by our plane-wave PAW DFT code. That relaxed each cell's atoms again at its volume, to 0.003 eV/Å, and found its force constants by perturbation theory, at 300 eV and Γ. They were interpolated to 4×4×4 wavevectors, with the long-ranged forces of the Born charges. Those forces are left out in cells 2, 3, 4, 5 and 6, where the filled and empty levels at that k-point, which may be a defect's, lie within 0.5 eV, and the levels there are smeared by 0.05 eV. A mode's diffusivity sums its couplings to the others by the heat flux, and we gave that sum's delta function a Gaussian's standard deviation of 0.31 to 0.32 meV, which is four spacings of the lower half of the modes. The modes have Bose–Einstein statistics, and the structure is frozen at every temperature. Anharmonicity, the long free paths of sound waves, any electrons' heat and a film's interfaces are left out.", "known_error": "It usually reads low, and it failed its check on changes. For about 35 chalcogenide glasses and films at room temperature, it gave a median of about 0.75 of the measured value, and 0.6 to 1.15 for eight in ten. Most bulk selenides read about 0.7, as did Ge₂Sb₂Te₅, the best-measured film, while one laboratory's films and two Te-rich glasses mostly read high. It followed the changes among bulk Ge–Ga–Se glasses, but among like tellurides it did worse than assuming none. Other temperatures are unchecked, and many such glasses soften or crystallise below 600 K.", "numerical_tests": "In tests on about ten chalcogenide cells, another k-point moved the value at 300 K by up to 4%, and the recommended 500 eV by about 1% at most. Leaving out the Born charges' forces lowered it by 2 to 6%. VASP's force constants, with our own sum, gave 7% more in one cell. Twice the atoms moved GeSe₂'s by −1 ± 3%.", "at_300_k_w_per_m_k": 0.161, "its_standard_error_over_the_cells": 0.002, "by_cell_at_300_k_w_per_m_k": {"1": 0.159, "2": 0.164, "3": 0.153, "4": 0.158, "5": 0.165, "6": 0.167}, "thermal_diffusivity_at_300_k_mm2_per_s": 0.123, "by_temperature_w_per_m_k": {"100 K": 0.15, "150 K": 0.156, "200 K": 0.159, "250 K": 0.16, "300 K": 0.161, "400 K": 0.162, "500 K": 0.162, "600 K": 0.162}}, "minimum_thermal_conductivity": {"method": "Cahill and Pohl's formula, for comparison, with the speeds of sound from Voigt's averages of VASP's r²SCAN+rVV10 elastic constants. For those a learned potential proposed how the ions follow a strain.", "known_error": "It reads high. For about 35 chalcogenides, the value at 300 K was a median 1.3 times the measured one, and 1.1 to 2.1 for eight in ten. Such cells' Young's moduli average about 14% under the measured ones, so the speeds are probably a little low.", "longitudinal_and_transverse_speeds_km_per_s": [2.53, 1.41], "at_300_k_w_per_m_k": 0.3, "at_high_temperature_w_per_m_k": 0.31}, "thermodynamics": {"method": "Our harmonic sums over the same r²SCAN+rVV10 modes of our DFT code, at constant volume.", "known_error": "They weren't checked against measurements. They leave out anharmonicity, expansion, the glass transition and the configurational entropy.", "heat_capacity_j_per_g_k": {"100 K": 0.194, "150 K": 0.22, "200 K": 0.231, "250 K": 0.237, "300 K": 0.24, "400 K": 0.244, "500 K": 0.245, "600 K": 0.246}, "vibrational_entropy_at_300_k_j_per_k_and_mole_of_atoms": 45.4, "zero_point_energy_mev_per_atom": 21.2}, "vibrations": {"method": "Our sums over the same harmonic r²SCAN+rVV10 modes and Allen–Feldman diffusivities of our DFT code, with the cells pooled. A participation ratio is 1 where all atoms share a mode's energy equally.", "known_error": "They weren't checked against measurements. In four cells of various glasses, VASP's wavenumbers agreed within about 5 cm⁻¹ (root mean square). So small a cell describes the lowest band poorly, and overstates a localised mode's participation ratio.", "columns": ["per cent of the modes", "their mean diffusivity in mm²/s", "per cent of the conductivity at 300 K", "their mean participation ratio at Γ", "per cent of the infrared intensity at Γ, by the Born charges of cell 1"], "by_wavenumber_per_cm": {"0 to 20": [2.0, 0.585, 9.7, 0.33, 1.2], "20 to 40": [9.4, 0.306, 24.1, 0.45, 2.6], "40 to 60": [14.5, 0.213, 25.9, 0.48, 5.0], "60 to 80": [15.2, 0.158, 20.0, 0.48, 6.9], "80 to 100": [10.5, 0.099, 8.7, 0.37, 7.2], "100 to 120": [6.0, 0.051, 2.5, 0.21, 13.0], "120 to 140": [6.9, 0.044, 2.5, 0.21, 13.5], "140 to 160": [7.6, 0.035, 2.2, 0.18, 11.9], "160 to 180": [8.2, 0.033, 2.2, 0.17, 16.0], "180 to 200": [6.2, 0.021, 1.0, 0.12, 9.7], "200 to 220": [6.1, 0.017, 0.8, 0.09, 7.3], "220 to 240": [4.7, 0.011, 0.4, 0.07, 3.2], "240 to 260": [1.4, 0.004, 0.0, 0.04, 1.7], "260 to 280": [1.1, 0.004, 0.0, 0.04, 0.6], "280 to 300": [0.2, 0.004, 0.0, 0.04, 0.3]}}, "notes_on_the_results": {"remarks": ["4 of the 6 melts showed Bragg peaks at first, and ended amorphous only when cooled again, faster."]}, "run_times": ["r²SCAN+rVV10 relaxation, perturbation theory with a field and Allen–Feldman sums in our DFT code (100 atoms): 902 s on 16 vCPUs (AMD EPYC).", "r²SCAN+rVV10 relaxation, perturbation theory and Allen–Feldman sums in our DFT code, 5 runs (100 atoms): 812 to 1,160 s each on 16 vCPUs (AMD EPYC)."]}